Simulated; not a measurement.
{"formula": "C17H16HgO2S2", "space_group": "P2_1", "property": "spin–orbit splittings at the band edges", "method": {"name": "r²SCAN with spin–orbit coupling", "program": "dft", "known_error": "In our tests on 11 semiconductors with no atom heavier than tellurium, r²SCAN's split-off energies were typically 5% under the measured ones (in Carrier and Wei, arXiv:cond-mat/0403409), while its gaps are usually too narrow, and its spin splittings have had only one test against measurement (Sakano et al., arXiv:1205.3005)."}, "notes": ["The bands, and so the gap, were made self-consistent with spin–orbit coupling, with no atom moved.", "Coordinates of k are in the reciprocal axes of the conventional cell.", "The remaining notes are on the crystal's structure and ground state.", "In a crystal of molecules, the gap in r²SCAN+rVV10 was typically 35 to 45% narrower than by G₀W₀ in our tests."], "structure": {"cell": {"a": 11.492, "b": 5.239, "c": 12.836, "beta": 93.74}, "sites": [["Hg", "2a", 0.0108, 0.0083, 0.1292], ["H", "2a", -0.0139, 0.1784, 0.6742], ["H", "2a", 0.0778, 0.1835, 0.5061], ["H", "2a", 0.1271, 0.2823, 0.2975], ["H", "2a", 0.1749, 0.8568, 0.7687], ["H", "2a", 0.2222, 0.5195, 0.4698], ["H", "2a", 0.2118, 0.9251, 0.4037], ["H", "2a", 0.2629, 0.4275, 0.9353], ["H", "2a", 0.2687, 0.8578, 0.6009], ["H", "2a", 0.275, 0.2544, 0.817], ["H", "2a", 0.3894, 0.7308, 0.1212], ["H", "2a", 0.3966, 0.4309, 0.8736], ["H", "2a", 0.403, 0.3569, 0.5609], ["H", "2a", 0.4597, 0.4112, 0.1738], ["H", "2a", 0.4463, 0.0303, 0.552], ["H", "2a", 0.435, 0.1732, 0.6765], ["H", "2a", 0.4543, 0.5783, 0.7156], ["C", "2a", 0.0477, 0.3285, 0.6585], ["C", "2a", 0.0745, 0.5168, 0.7334], ["C", "2a", 0.1002, 0.3302, 0.5636], ["C", "2a", 0.1544, 0.7072, 0.7119], ["C", "2a", 0.1804, 0.5196, 0.5431], ["C", "2a", 0.2073, 0.7079, 0.6173], ["C", "2a", 0.2181, 0.2323, 0.2934], ["C", "2a", 0.2256, 0.5652, 0.1569], ["C", "2a", 0.2617, 0.9138, 0.0262], ["C", "2a", 0.2651, 0.0346, 0.3533], ["C", "2a", 0.2856, 0.3719, 0.2261], ["C", "2a", 0.2962, 0.7401, 0.1024], ["C", "2a", 0.3209, 0.315, 0.8897], ["C", "2a", 0.383, 0.9723, 0.3486], ["C", "2a", 0.4039, 0.312, 0.2252], ["C", "2a", 0.4534, 0.1172, 0.2865], ["C", "2a", 0.4581, 0.206, 0.5963], ["O", "2a", 0.1166, 0.5628, 0.1485], ["O", "2a", 0.4215, 0.77, 0.4066], ["S", "2a", 0.1232, 0.9984, 0.9773], ["S", "2a", 0.3795, 0.0498, 0.9651]], "relaxed_in": "r²SCAN+rVV10", "starting_structure": "a measured one from the Crystallography Open Database"}, "values": {"r²SCAN_gap_without_the_coupling_eV": 2.29, "r²SCAN_gap_with_the_coupling_eV": 2.28, "valence_top_at": "near k = (0.5, 0.29, −0.5)", "conduction_bottom_at": "Γ", "valence_spin_splitting_meV": 2, "conduction_spin_splitting_meV": 0, "conduction_spin_splitting_coefficient_α_eV_Å": "under 0.05"}, "ground_state": {"method": "r²SCAN+rVV10", "program": "dft", "energy_above_hull_meV_per_atom": 212, "magnetic_order": "none"}, "notes_on_the_results": {"notes": ["Without the coupling, neither edge is a threefold level that lies clear of the other bands, so no split-off energy is given.", "Spins at the valence edge: the band's two branches lie 2.2 meV apart. The edge is a valley away from the k-points at which time reversal makes them meet, so it has no linear coefficient.", "Spins at the conduction edge: the band's two branches lie within 1 meV of each other. Near Γ they have no splitting that is linear in k, or one with a coefficient under 0.05 eV Å. The fit gives about 0.011, which is too small to be resolved here.", "The remaining notes are on the crystal's structure and ground state.", "Its volume ends 8% smaller than in the measured structure from which it began. The calculation leaves out thermal and zero-point expansion."]}, "run_times": {"this_property": ["r²SCAN single point, 2 runs (76 atoms): 7 s (12 k-points) and 19 s (60 k-points) on 16 vCPUs (AMD EPYC).", "r²SCAN single point with band energies, 3 runs (76 atoms, 12 k-points): from 12 s (bands at 15 k-points) to 67 s (bands at 42 k-points) on 16 vCPUs, summing to 97 s.", "r²SCAN+SOC single point with band energies (76 atoms, 12 k-points, with a search for the band edges over many further k-points): 2.1 min on 16 vCPUs (AMD EPYC).", "Together these used 67 vCPU-minutes."]}}